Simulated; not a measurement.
{"formula": "NiSeO4", "space_group": "C2/c", "property": "refractive index and optical absorption", "method": {"name": "r²SCAN+U by independent particles, moved to HSE06's gap, without excitons, local fields, phonons or spin–orbit coupling", "program": "dft", "known_error": "We have no test on magnets, and in our tests on 54 other crystals with direct gaps over 1.2 eV, it missed the refractive index measured below the gap by 3% on average."}, "notes": ["In a magnet one shift for all transitions is crude, and those within an ion's own shell, which colour many such crystals, are missing.", "The onsets share the error of HSE06's gap. In our tests on 44 magnetic insulators of 3d metals, HSE06 missed the measured gap, mostly an edge of absorption, by 0.7 eV on average, and was usually too wide.", "Coordinates of k are in the reciprocal axes of the conventional cell.", "The remaining notes are on the crystal's structure and ground state.", "In our tests on oxides of divalent Mn or Ni, the gap in r²SCAN with a U was mostly too narrow, by up to 1.8 eV.", "r²SCAN+U can choose the wrong magnetic order, or give one to a crystal that really has none."], "values": {"refractive_index_at_long_wavelengths": 1.76, "electronic_permittivity": 3.12, "refractive_index_at_589_nm": 1.79, "refractive_index_at_589_nm_by_polarisation": {"along b": 1.74, "at 42° from c": 1.79, "at 35° from a": 1.86}, "birefringence_at_long_wavelengths": 0.114, "birefringence_at_589_nm": 0.119, "abbe_number": 36, "onset_of_direct_absorption_at_1_per_μm_eV": 4.22, "onset_above_band_gap_eV": 0.12, "onset_of_direct_absorption_at_10_per_μm_eV": 4.25, "direct_absorption_at_589_nm_per_μm": 0, "efficiency_of_an_ideal_solar_cell_0.5_μm_thick_by_direct_absorption_percent": 0.0}, "structure": {"cell": {"a": 8.022, "b": 5.634, "c": 7.42, "beta": 96.61}, "sites": [["Ni", "4c", 0.25, 0.25, 0], ["Se", "4e", 0, 0.0965, 0.25], ["O", "8f", 0.0176, 0.2597, 0.0689], ["O", "8f", 0.1766, 0.0581, 0.7793]], "relaxed_in": "r²SCAN+U (U = 2.4 eV on Ni)", "starting_structure": "a calculated one from the Alexandria database"}, "ground_state": {"method": "r²SCAN+U", "program": "dft", "energy_above_hull_meV_per_atom": 124, "magnetic_order": "antiferromagnetic"}, "notes_on_the_results": {"notes": ["Every transition is moved up by 1.21 eV, which makes the least direct gap 4.22 eV, as in HSE06. The band gap in HSE06 is 4.10 eV, and without phonons nothing is absorbed between the two.", "The transition across r²SCAN+U's least direct gap, at the zone-boundary point k = (1, 0, 0), is forbidden or nearly so: its Kane energy 2|p|²/m is under 0.01 eV. No transition at that point up to 3.0 eV higher has a mean Kane energy of 1 eV. But absorption is strong just above that gap, so the transition across the least direct gap doesn't describe the edge.", "The polarisations' onsets lie close together: their spread, from where one reaches 1 per μm to where all do, is 0.02 eV.", "Up to 11 eV, the mean ε₂, smoothed by 0.1 eV, has a peak of 2.7 at 7.2 eV.", "The remaining notes are on the crystal's structure and ground state.", "The crystal lies 124 meV per atom above another structure of this formula, a measured one (COD 1537319) in space group Cmcm."]}, "run_times": {"this_property": ["HSE06 single point with band energies (12 atoms, 48 k-points, bands at 7 k-points, spin-polarised): 40 s on 16 vCPUs (AMD EPYC).", "r²SCAN+U single point with independent-particle optics (12 atoms, 256 k-points, 105 bands, k·p interpolation between the k-points, spin-polarised): 61 s on 16 vCPUs (AMD EPYC).", "r²SCAN+U single point with independent-particle optics (12 atoms, 256 k-points, 1 k-point for the optics, 30 empty bands, spin-polarised): 83 s on 16 vCPUs (AMD EPYC).", "Together these used 49 vCPU-minutes."]}}